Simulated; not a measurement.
{"material": "amorphous Mg₃₉Al₃₅Si₂₆ oxide", "nominal_atomic_percent": {"Al": 14.37, "Mg": 16.02, "O": 58.93, "Si": 10.68}, "how_its_cells_were_made": "The learned potential PET-MAD-S 1.6 cooled 6 melts of about 98 atoms (starting temperature 3500 to 4200 K) at 77 to 92 K/ps, with its pressure corrected to DFT's, to 45% of their starting temperature, and then to 300 K in a few ps. VASP, in r²SCAN+rVV10 without spin, then relaxed each glass's atoms and volume at 0 K. Springs kept the hot anions from pairing. So fast a quench leaves more disorder than a real glass has, and the composition may really crystallise or unmix.", "cell": "Number 3 of 6. One cell's values scatter about the glass's.", "atoms_in_the_cell": {"Al": 14, "Mg": 16, "O": 59, "Si": 11}, "structure": {"method": "A learned potential's quench, last relaxed in r²SCAN+rVV10 by our DFT code.", "cubic_cell_side_angstrom": 10.681, "positions_angstrom": {"Al": [[3.8, 1.67, 10.43], [7.86, 10.11, 8.19], [0.11, 2.05, 1.73], [2.08, 6.69, 0.75], [5.69, 1.4, 4.01], [6.73, 3.79, 5.83], [5.25, 7.46, 0.53], [3.8, 10.0, 4.89], [8.65, 4.3, 2.24], [9.6, 1.98, 7.72], [1.28, 9.44, 7.11], [9.55, 4.97, 5.04], [7.0, 4.98, 0.34], [1.22, 6.19, 6.61]], "Mg": [[5.41, 4.07, 3.33], [1.31, 10.2, 4.19], [2.98, 8.96, 9.66], [8.87, 5.36, 7.82], [8.99, 2.15, 4.43], [2.21, 4.23, 9.08], [5.01, 1.19, 7.19], [6.17, 9.41, 6.16], [1.37, 2.94, 5.87], [5.66, 9.97, 9.8], [8.02, 1.8, 10.32], [10.57, 6.9, 3.38], [3.85, 9.57, 1.71], [5.31, 6.26, 8.73], [3.84, 4.66, 6.45], [2.56, 5.54, 3.51]], "O": [[10.58, 0.35, 2.04], [6.11, 10.33, 7.88], [9.3, 3.54, 8.61], [9.16, 5.48, 3.39], [2.19, 7.77, 7.18], [0.01, 8.98, 8.31], [2.38, 2.18, 9.51], [0.57, 4.67, 10.0], [8.97, 0.03, 4.1], [6.91, 4.34, 2.01], [3.83, 10.6, 0.03], [1.8, 2.5, 2.03], [4.5, 6.51, 7.07], [3.52, 7.74, 1.04], [5.76, 9.0, 1.34], [5.29, 4.49, 5.21], [4.61, 4.34, 8.5], [2.73, 6.49, 5.19], [8.34, 9.48, 1.89], [7.62, 8.91, 9.44], [4.59, 8.5, 5.5], [4.89, 8.07, 9.56], [10.58, 8.82, 3.31], [10.01, 2.35, 0.12], [5.05, 1.74, 9.15], [3.13, 10.0, 3.33], [1.96, 4.66, 7.13], [3.17, 1.93, 7.0], [1.66, 1.45, 4.42], [2.43, 3.83, 4.37], [6.88, 0.43, 0.34], [8.09, 4.9, 6.08], [6.84, 3.52, 9.9], [9.47, 2.81, 2.64], [8.97, 1.24, 6.23], [5.19, 0.35, 5.36], [0.05, 6.24, 5.29], [6.37, 2.83, 7.29], [10.18, 3.41, 5.41], [0.66, 1.79, 7.55], [9.56, 7.31, 10.13], [7.15, 6.93, 0.56], [1.46, 7.62, 10.02], [4.07, 5.08, 2.36], [4.24, 2.22, 3.42], [8.85, 4.64, 0.43], [7.43, 6.26, 8.85], [4.32, 3.08, 0.63], [5.28, 5.59, 0.13], [2.84, 5.26, 0.0], [6.36, 0.26, 2.93], [8.13, 9.48, 6.48], [10.62, 6.4, 7.94], [0.03, 9.89, 5.87], [2.23, 10.42, 8.38], [1.32, 6.34, 2.25], [8.67, 0.86, 8.74], [2.43, 9.88, 5.85], [6.96, 2.58, 4.49]], "Si": [[9.95, 3.84, 10.12], [0.1, 7.58, 9.08], [7.96, 7.41, 9.91], [6.87, 10.16, 1.64], [3.55, 7.43, 6.2], [2.13, 1.36, 8.11], [9.62, 9.96, 2.74], [4.07, 4.64, 0.82], [5.71, 3.19, 8.77], [9.23, 10.41, 5.71], [2.56, 2.44, 3.5]]}}, "density": {"method": "The volume that VASP's r²SCAN+rVV10 gave after the learned potential's quench.", "known_error": "It was 4% from the measured density (root mean square) in 45 oxide glasses and dense films.", "g_per_cm3": 2.75}, "thermal_conductivity": {"method": "Calculated by the harmonic theory of Allen and Feldman, in r²SCAN+rVV10 without spin, by our plane-wave PAW DFT code. That relaxed the cell's atoms again at its volume, to 0.003 eV/Å, and found its force constants by perturbation theory, at 500 eV and Γ. They were interpolated to 4×4×4 wavevectors, with the long-ranged forces of the Born charges. A mode's diffusivity sums its couplings to the others by the heat flux, and we gave that sum's delta function a Gaussian's standard deviation of 1.4 meV, which is four spacings of the lower half of the modes. The modes have Bose–Einstein statistics, and the structure is frozen at every temperature. Anharmonicity, the long free paths of sound waves, any electrons' heat and a film's interfaces are left out.", "known_error": "It usually reads low, and it failed its check on films. For about 55 bulk oxide glasses at room temperature, it gave a median 0.8 of the measured value, and 0.65 to 1.1 for eight in ten. About a quarter of those were measured as diffusivities, which we multiplied by our own heat capacities. For 19 oxide and nitride films the median was 0.8 too, but that range was 0.5 to 1.6, and it predicted the changes between one laboratory's films no better than assuming none. In–Zn and In–Ga–Zn oxides read 0.45 to 0.75, and no oxide of Hf or Zr could be checked. Other temperatures are nearly unchecked, and the cold values can be much lower still, as Si₃N₄'s was at 100 K.", "at_300_k_w_per_m_k": 1.16, "along_x_y_and_z_at_300_k_w_per_m_k": [1.25, 1.08, 1.14], "by_temperature_w_per_m_k": {"100 K": 0.508, "150 K": 0.758, "200 K": 0.938, "250 K": 1.06, "300 K": 1.16, "400 K": 1.27, "500 K": 1.33, "600 K": 1.37}}, "dielectric_response": {"method": "Perturbation theory in r²SCAN+rVV10 by our DFT code, on a shifted 2×2×2 mesh, with the ions' part from the harmonic modes at Γ. One soft mode can dominate that part in a cell.", "known_error": "These weren't themselves checked against measurements. In 356 oxide cells both constants were a median 2% above those of a method in VASP, whose static constant erred by about 25% against measured oxides. That one was 1.6 to 1.8 times too high for five of nine films with much La or Zr, and only 0.4 to 0.6 of the four highest measured constants, those of Nb₂O₅, SrTa₂O₆, LaLuO₃ and a bismuth borate.", "electronic_dielectric_constant": 2.56, "static_dielectric_constant": 7.2, "mean_born_charges_e": {"Al": 2.64, "Mg": 1.98, "O": -1.73, "Si": 3.02}}, "run_times": ["r²SCAN+rVV10 relaxation, perturbation theory with a field and Allen–Feldman sums in our DFT code (100 atoms): 440 s on 16 vCPUs (AMD EPYC)."]}